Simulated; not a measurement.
{"step": "Mo(CH3)Cl3* → MoCl3* + CH3*", "face": "Mo(111)", "about": "Part of a network of reactions for the thermal atomic layer deposition of Mo on itself. The slab was cut from the crystal at rev-vdW-DF2's lattice (a = 3.149 Å), and is 9.7 Å thick, with its lowest 50% of atoms held. In rev-vdW-DF2 its surface energy is 8% above that of the lowest face that was tried, (110). In rev-vdW-DF2's tests of this slab with Cl, CO and an adatom, a finer k-mesh than the energies' moved an energy of adsorption by up to 0.03 eV (1.5%), a wider cell (where the site was the same) by 0.010 eV (0.6%), and more held layers by 0.06 eV (3.7%), where the percentages are of those energies' mean size.", "method": "Plane-wave PAW DFT in our DFT code. rev-vdW-DF2 made the structures and vibrations, from starts that learned potentials proposed, and r²SCAN+rVV10, optB88-vdW and RPBE are single points on those structures. optB88-vdW is close kin to rev-vdW-DF2, so their agreement shows little, and RPBE has no dispersion, so it binds large fragments too weakly. A star marks what is adsorbed. Each fragment is alone in its cell on a clean face, where a film that grows is crowded and rough. Energies are electronic, with no zero-point energy unless they say so. The slab is Mo84, with its lowest 42 atoms held, in a cell of 1.20 nm² by 25 Å, with a dipole correction. Its k-mesh is 2×2 shifted for structures and 3×3 shifted for energies, which are extrapolated from a Gaussian smearing of 0.2 eV. Each energy had a search for lower electronic states. rev-vdW-DF2's also tested for a magnet, and the other methods have spin only where it found one. Wavenumbers are with the slab held still, so by the reduced mass the stretch of a bond to one of its atoms is too low, by up to about half where that atom is much the lighter. Reactants and products are each at their lowest found, and apart, from runs that aren't among those timed here. Atoms count as bonded within 1.22 times the sum of their covalent radii plus 0.1 Å, and hollows of different stacking aren't told apart.", "search": "The learned potential PET-MAD began 18 scans and 40 guesses with the bonds half made, and refined the lowest, which it also tried at 24 other places. Another learned potential climbed from 32 copies of the lowest tops. DFT tried 2 of the lowest paths, and a lower one may exist. Moves between sites and conformers are taken to be faster than the step. One calculator jumped between all these structures, which is the likely cause of any warning on its trajectory's energy.", "known_errors": ["Against 15 barriers of small molecules on Ru, Rh, Ir and NiAl, derived from measurements (three are those of functionals that match molecular beams, one of them RPBE), the mean absolute error was 0.41 eV (46% of the mean size) in rev-vdW-DF2, 0.50 (55%) in r²SCAN+rVV10, 0.35 (39%) in optB88-vdW and 0.16 (18%) in RPBE. On average rev-vdW-DF2 put the 7 from the gas 0.56 eV (77%) too low, the 5 splittings on the surface 0.29 eV (31%) too low and the 3 recombinations 0.28 eV (22%) too high. In rev-vdW-DF2, 29 differences between them of over 0.2 eV (0.87 on average) were 58% off, and 86% had the right sign. So rev-vdW-DF2 missed our pass mark (0.2 eV and 25%, with differences under 50% off and 85% right in sign). RPBE met it. Trends between faces are barely tested. No measured case had a halogen, a precursor or a large ligand, or was on Mo or a silicide.", "In all 26 whole reactions that were checked against tabulated enthalpies (of metal halides, carbonyls and RuO₄), all four methods put the way from the gaseous precursor to the film too far uphill, by a mean 1.6 to 1.9 eV a molecule (47% to 57% of the mean size). Their spread doesn't show this error, and how it's shared among the steps is unknown.", "A random 162 steps were searched again on PET-MAD alone, about three times as hard and from another seed. In rev-vdW-DF2 its top was over 0.1 eV lower (about 14% of a typical barrier) in 24, and that much higher in 11. Only 10 of the lower ones were converged saddles that lead to the products, and those were at most 0.5 eV lower.", "As a test of the program alone, VASP made r²SCAN+rVV10 single points on the same structures for 1099 steps of smaller fragments without spin. Its barriers differed from our DFT code's by a mean 0.004 eV (0.6% of their mean size), and by at most 0.03."], "outcome": "On the lowest proposed path DFT couldn't converge this step's saddle, so the barrier is only an estimate, which may be too high or too low. The top is no stationary point: DFT relaxed it with its reacting coordinates held where PET-MAD's path was highest, and with springs on any other bond within the adsorbate that was about to part. ", "reaction_energy_eV": {"rev-vdW-DF2": -0.58, "r²SCAN+rVV10": -0.56, "optB88-vdW": -0.66, "RPBE": -0.97, "range": "0.41 eV, 59% of their mean size (0.10 eV without RPBE)", "signs": "agree"}, "in_rev-vdW-DF2": {"apart": {"Mo(CH3)Cl3*": "Mo to 7 Mo; C to 2 Mo; H to 1 Mo; Cl to 1 Mo; Cl to 2 Mo (×2)", "MoCl3*": "Mo to 7 Mo; Cl to 1 Mo (×3)", "CH3*": "C to 3 Mo"}, "at_the_top": {"bonds_to_the_slab_Å": {"Mo1–Mo(s)": [2.44, 2.72, 2.73, 2.76, 2.96, 3.0, 3.04], "C2–Mo(s)": [2.27, 2.48], "Cl6–Mo(s)": [2.38], "Cl7–Mo(s)": [2.51, 2.56], "Cl8–Mo(s)": [2.59, 2.6]}, "own_bonds_Å": {"C2–H3": 1.14, "C2–H4": 1.11, "C2–H5": 1.1, "Mo1–Cl6": 2.7, "Mo1–Cl7": 2.86, "Mo1–Cl8": 2.61}, "bader_charge_e": -1.84, "bader_charges_e": {"Mo1": 0.45, "C2": -0.46, "H3": -0.06, "H4": 0.02, "H5": 0.03, "Cl6": -0.59, "Cl7": -0.61, "Cl8": -0.62}, "work_function_eV": {"clean": 4.27, "with_it": 4.46}, "d_band_centre_of_the_bonded_atoms_when_clean_eV": -0.17, "largest_move_of_a_slab_atom_Å": 0.2}}, "notes": ["Past the top further bonds part, to give MoCl2* + CH3* + Cl*, so the path doesn't end at the equation's products, and any backward rate follows only from detailed balance.", "In RPBE the top lies below the reactants or the products, so the barrier is only the rise to the higher of those."], "run_times": ["a search for a fragment's poses with the learned potential PET-MAD (92 atoms): 781 s on 16 vCPUs (AMD EPYC).", "a search for a step's saddles with the learned potential PET-MAD (92 atoms): 928 s on 16 vCPUs (AMD EPYC).", "rev-vdW-DF2 search for a saddle and its ends in our DFT code, with the learned potential PET-MAD choosing the steps (92 atoms): 13,482 s on 16 vCPUs (Intel Xeon).", "rev-vdW-DF2 relaxation of a slab in our DFT code (84 atoms): 71 s on 16 vCPUs (Intel Xeon).", "rev-vdW-DF2 single point on a slab in our DFT code, with a search for lower electronic states, 3 runs (84 to 92 atoms): 55 to 929 s each on 16 vCPUs (AMD EPYC, Intel Xeon).", "r²SCAN+rVV10 single point on a slab in our DFT code, with a search for lower electronic states, 2 runs (84 to 92 atoms): 183 to 393 s each on 16 vCPUs (AMD EPYC, Intel Xeon).", "optB88-vdW single point on a slab in our DFT code, with a search for lower electronic states, 2 runs (84 to 92 atoms): 81 to 245 s each on 16 vCPUs (Intel Xeon).", "RPBE single point on a slab in our DFT code, with a search for lower electronic states, 2 runs (84 to 92 atoms): 90 to 168 s each on 16 vCPUs (AMD EPYC, Intel Xeon).", "searches for saddles and their ends with a learned potential, and not DFT (92 atoms): 50 s on one shared H100.", "rev-vdW-DF2 force constants of an adsorbate by finite differences in our DFT code, 2 runs (92 atoms): 421 to 866 s each on 16 vCPUs (AMD EPYC, Intel Xeon)."]}